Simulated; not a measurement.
{"formula": "ScAgZn", "space_group": "P6_3/mmc", "property": "plasma frequency and Fermi velocity", "method": {"name": "r²SCAN", "program": "The DFT code and BoltzTraP2 26.3.1", "known_error": "In our tests on 28 metals, its plasma frequencies missed the measured ones by 13% in the median and were mostly too high, most of all in the magnets Fe and FeSn, at 1.7 and 2.6 times the measured."}, "notes": ["BoltzTraP2 interpolated the bands from 352 irreducible k-points. The sums over the Fermi surface are at 300 K, without spin–orbit coupling. The plasma frequency is Drude's, unscreened. All electrons are taken to have one mean free path λ, which isn't calculated. Correlations that make electrons heavier are left out."], "structure": {"cell": {"a": 4.5, "c": 6.177}, "sites": [["Sc", "2a", 0, 0, 0], ["Ag", "2c", "1/3", "2/3", 0.25], ["Zn", "2d", "1/3", "2/3", 0.75]], "relaxed_in": "r²SCAN", "starting_structure": "a calculated one from the Alexandria database"}, "values": {"plasma_frequency_eV": 4.46, "rms_fermi_velocity_1e5_m_per_s": 5.23, "resistivity_times_mean_free_path_1e-16_ohm_m2": 13.9, "lowest_plasma_frequency_eV": 3.99, "highest_plasma_frequency_eV": 5.26, "resistivity_times_mean_free_path_along_best_axis_1e-16_ohm_m2": 10.2, "resistivity_times_mean_free_path_along_worst_axis_1e-16_ohm_m2": 17.0}, "ground_state": {"method": "r²SCAN", "program": "dft", "energy_above_hull_meV_per_atom": 63, "magnetic_order": "none"}, "notes_on_the_results": {"notes": ["The plasma frequency is 3.99 eV in the ab plane and 5.26 along c, with a root mean square of 4.46. On their own k-mesh, these sums have 0.50 states per eV and atom at the Fermi level.", "The resistivity times λ is 17.0 × 10⁻¹⁶ Ω m² in the ab plane and 10.2 along c, with a harmonic mean of 13.9."]}, "run_times": {"this_property": ["r²SCAN single point with band energies, 4 runs (6 atoms, 567 k-points): from 10 s (bands at 70 k-points) to 18 s (bands at 320 k-points) on 4 vCPUs (AMD EPYC), summing to 54 s.", "r²SCAN single point with band energies (6 atoms, 567 k-points, bands at 352 k-points): 7 s on 16 vCPUs (AMD EPYC).", "BoltzTraP2, band interpolation and Boltzmann transport, 3 runs (6 atoms, 7 bands): from 11 s (70 irreducible k-points) to 12 s (352 irreducible k-points) on 4 vCPUs (AMD EPYC), summing to 34 s.", "Together these used 7.7 vCPU-minutes."]}}